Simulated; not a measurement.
{"series": "on bare Ta(110): a precursor of Si dissociates at its bond to Cl", "what_changes": "the rest of the precursor", "about": "These values are gathered from the members' own records, and the series may have further members that aren't given here. A pair of members is compared in the methods that have both. The methods disagree on it if two put it in opposite orders, each by more than any stated margin, and it's otherwise too close to tell if one is within that margin. Signs are counted likewise. A percentage is null where the mean size is within the margin. Agreement between methods doesn't show that they're right.", "quantities": [{"quantity": "the largest rise on the whole way from the reactants to the products, any desorption included, in eV", "methods_and_checks": ["Plane-wave PAW DFT on slabs in the DFT code, with no zero-point terms. A learned potential proposed the structures, r²SCAN+rVV10 converged them, and any other method is a single point on those. This sort of step missed our check against measurements. Against 10 barriers from the gas to the dissociation of H₂, CH₄ and NH₃ on elemental metals, derived from experiments, r²SCAN+rVV10 was off by 0.34 eV on average (55% of their mean size), and too low in 9. Of 24 differences over 0.3 eV between those cases, r²SCAN+rVV10 had the right sign in 24, and was off by 0.26 eV (35%) on average. Most of the references are for a rigid face, where ours relaxes. That of H₂ on Ru is on the way in from the gas, where ours is a later saddle. No precursor was checked. RPBE has no dispersion term, so can put a state that dispersion binds, as it does a large adsorbed molecule, far too high. The methods' agreement is therefore also counted without it."], "members": [{"member": "SiCl₄", "note": "Its own record lists a doubt.", "r²SCAN+rVV10": 0.11, "rev-vdW-DF2": 0.07, "RPBE": 0.67}, {"member": "SiH₂Cl₂", "note": "No saddle was found. Its own record lists a doubt.", "r²SCAN+rVV10": 0.0}]}]}